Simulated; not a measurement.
{"formula": "WSb3(PO4)6", "space_group": "R3", "property": "orbital make-up of the electronic states", "method": {"name": "r²SCAN+U (U = 3 eV on W), with Löwdin's projections of the states", "program": "our DFT code", "known_error": "In our tests on eleven compounds of Cr to Ni, VASP's U, which acts on other orbitals than our DFT code's, gave the d states 1 to 9 points more of the valence edge, in one made the lowest empty state another band's, and moved the d states' centre up by up to 0.4 eV and the anion's p down by up to 0.6 in the five where those were compared, while another choice of orbitals often changes a share by 10 to 60% of itself."}, "notes": ["Our DFT code projects the states on free atoms' orbitals, made orthogonal by Löwdin's method, and our own script averages over energy, so counts and shares are approximate.", "A shell's centre is the mean energy of the middle 80% of its filled states, over all its element's atoms, and its marks are the means around their 10% and 90% points. Its count includes its share of the bonds, so a formally empty shell has one too.", "Energies are from the valence-band top, and states are counted down to −12 eV, or −17 for Sb 5s. A shell may have gaps between its marks, so its centre is a mean and needn't be a level. Weight in a distant band can pull a mark far out, and the centre too.", "The U lowers the filled states of the shell that it acts on and raises the empty ones, so these figures depend on its size.", "The shares of the highest filled and the lowest empty state are means over any states that are degenerate with them. Those within 0.3 eV can differ, since a flatter band nearby can outweigh that state.", "The rest of the states lies in shells that aren't named, such as most elements' outer s, or in no orbital, as between the atoms. Most metals' empty p shells aren't projected on, so their neighbours' counts and shares take in part of that weight.", "These states are calculated without spin–orbit coupling, which would split Sb 5p and W 5d.", "The remaining notes are on the crystal's structure and ground state.", "r²SCAN+U can choose the wrong magnetic order, or give one to a crystal that really has none."], "caution": "Some of these results are doubtful; see the notes after them.", "values": {"filled_shells": {"W 5d": {"electrons_per_atom": 3.0, "centre_eV": -7.45, "lower_mark_eV": -11.2, "upper_mark_eV": -4.2}, "Sb 5s": {"electrons_per_atom": 1.3, "centre_eV": -7.81, "lower_mark_eV": -12.9, "upper_mark_eV": -0.4}, "Sb 5p": {"electrons_per_atom": 1.2, "centre_eV": -7.66, "lower_mark_eV": -10.6, "upper_mark_eV": -4.1}, "P 3p": {"electrons_per_atom": 1.0, "centre_eV": -7.13, "lower_mark_eV": -9.8, "upper_mark_eV": -4.1}, "O 2p": {"electrons_per_atom": 4.9, "centre_eV": -4.96, "lower_mark_eV": -9.0, "upper_mark_eV": -2.7}}, "shares_within_0.3_eV_of_the_valence_band_top_percent": {"O 2p": 45, "Sb 5s": 36, "P 3p": 3, "W 5d": 3, "Sb 5p": 2, "the rest": 10}, "shares_within_0.3_eV_of_the_conduction_band_bottom_percent": {"O 2p": 38, "Sb 5s": 34, "W 5d": 10, "P 3p": 4, "Sb 5p": 2, "the rest": 11}, "shares_of_the_highest_filled_state_percent": {"O 2p": 46, "Sb 5s": 36, "W 5d": 4, "P 3p": 3, "Sb 5p": 2, "the rest": 9}, "shares_of_the_lowest_empty_state_percent": {"O 2p": 34, "Sb 5s": 30, "W 5d": 18, "P 3p": 6, "Sb 5p": 1, "the rest": 10}, "other_spins_edge_below_the_valence_band_top_eV": 0.77, "other_spins_edge_above_the_conduction_band_bottom_eV": 0.53, "top_and_bottom_have_opposite_spins": true}, "structure": {"cell": {"a": 8.549, "c": 22.834}, "sites": [["W", "3a", 0, 0, 0.0006], ["Sb", "3a", 0, 0, 0.2083], ["Sb", "3a", 0, 0, 0.4939], ["Sb", "3a", 0, 0, 0.7075], ["P", "9b", 0.0131, 0.2836, 0.1037], ["P", "9b", 0.039, 0.6699, 0.2661], ["O", "9b", 0.0069, 0.1873, 0.4364], ["O", "9b", 0.0488, 0.8074, 0.5424], ["O", "9b", 0.0506, 0.2092, 0.1604], ["O", "9b", 0.0678, 0.2031, 0.0508], ["O", "9b", 0.0793, 0.5143, 0.4308], ["O", "9b", 0.1717, 0.7123, 0.9233], ["O", "9b", 0.179, 0.7175, 0.6224], ["O", "9b", 0.1827, 0.7501, 0.3124]], "relaxed_in": "r²SCAN+U (U = 3 eV on W)", "starting_structure": "a calculated one from the Alexandria database"}, "ground_state": {"method": "r²SCAN+U", "program": "our DFT code", "energy_above_hull_meV_per_atom": 45, "magnetic_order": "ferromagnetic", "kind_of_order_is_decided_in_this_method": false}, "notes_on_the_results": {"notes": ["What a shell has below the lowest energy that is counted, as in the 2s bands of N, O and F, is left out, so its count can be short. That limit may run through a band here, so the marks and centres of Sb 5p may depend on it.", "The remaining notes are on the crystal's structure and ground state.", "Started from a learned potential's guess instead, DFT relaxes the crystal into another form, with space group P1 and 13.77 Å³ per atom, which is 23 meV per atom lower, and which the energy above the hull doesn't count.", "The magnetic order is undecided, since the lowest states are too close to rank with confidence. The spins lie 8.5 Å or more apart and hardly couple, so they would be paramagnetic at all but the lowest temperatures.", "The gap depends on the order: in r²SCAN+U and on the same k-points, another state, with opposed spins and no net moment, has a gap that is 0.07 eV wider.", "Where a spin is spread over several atoms, as here, the gap in r²SCAN+U was mostly from a tenth to nearly all of HSE06's in our tests."]}, "run_times": {"this_property": ["Our DFT code, r²SCAN+U single point with density of states (34 atoms, 4×4×4 k-mesh, 8×8×8 k-mesh for the density of states, spin-polarised): 3.6 min on 16 vCPUs (AMD EPYC)."]}}